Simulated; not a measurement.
{"formula": "Li2AuVO2", "space_group": "P-3m1", "property": "plasma frequency and Fermi velocity", "method": {"name": "r²SCAN", "program": "The DFT code and BoltzTraP2 26.3.1", "known_error": "In our tests on 28 metals, its plasma frequencies missed the measured ones by 13% in the median and were mostly too high, most of all in the magnets Fe and FeSn, at 1.7 and 2.6 times the measured."}, "notes": ["These are the figures of the magnetic order that is given, and can change much with that order.", "The remaining notes are on the crystal's structure and ground state.", "Without a U, r²SCAN can turn an insulating oxide or halide with moments into a metal.", "r²SCAN can give a metal moments that are too large, or that the real one lacks, and can choose the wrong order."], "caution": "Some of these results are doubtful; see the notes after them.", "values": {"plasma_frequency_eV": null, "rms_fermi_velocity_1e5_m_per_s": null, "resistivity_times_mean_free_path_1e-16_ohm_m2": null}, "structure": {"cell": {"a": 2.881, "c": 18.426}, "sites": [["Li", "1a", 0, 0, 0], ["Li", "1b", 0, 0, 0.5], ["Li", "2d", "1/3", "2/3", 0.245], ["Au", "2d", "1/3", "2/3", 0.8844], ["V", "2d", "1/3", "2/3", 0.6318], ["O", "2c", 0, 0, 0.3026], ["O", "2d", "1/3", "2/3", 0.4297]], "relaxed_in": "r²SCAN", "starting_structure": "a calculated one, made by putting other elements into a structure from the Materials Project or the Crystallography Open Database and relaxing it with the learned potential PET-OMat"}, "ground_state": {"method": "r²SCAN", "program": "dft", "energy_above_hull_meV_per_atom": 60, "magnetic_order": "antiferromagnetic"}, "notes_on_the_results": {"notes": ["BoltzTraP2 interpolated the bands from 14582 irreducible k-points. The sums over the Fermi surface are at 300 K, without spin–orbit coupling, averaged over magnetic domains. The plasma frequency is Drude's, unscreened. All electrons are taken to have one mean free path λ, which isn't calculated. Correlations that make electrons heavier are left out. The figures below failed a check, so they are only a guide, and aren't given as values.", "The plasma frequency is 5.16 eV in the ab plane and 0.89 along c, with a root mean square of 4.24. The root-mean-square velocity is 4.40 × 10⁵ m/s. On their own k-mesh, these sums have 0.39 states per eV and atom at the Fermi level.", "The resistivity times λ is 14.2 × 10⁻¹⁶ Ω m² in the ab plane and 82.7 along c, with a harmonic mean of 19.7.", "These figures aren't settled: between the two densest k-meshes that were used, the lowest, the middle and the highest plasma frequency differ by 0.05, 0.12 and 1.56 eV, and their root mean square by 16%.", "The remaining notes are on the crystal's structure and ground state.", "In its magnetic order, a distortion strains the crystal by up to 0.8% and shifts atoms by up to 0.06 Å, which is averaged out in the structure that is given."]}, "run_times": {"this_property": ["r²SCAN single point with band energies, 67 runs (24 atoms, 384 k-points, spin-polarised): from 41 s (bands at 319 k-points) to 4.8 min (bands at 374 k-points) on 16 vCPUs, summing to 2.7 h.", "BoltzTraP2, band interpolation and Boltzmann transport, 4 runs (24 atoms, 18 bands): from 10 s (91 irreducible k-points) to 26 s (1,594 irreducible k-points) on 4 vCPUs (AMD EPYC), summing to 71 s.", "BoltzTraP2, band interpolation and Boltzmann transport, 2 runs (24 atoms, 18 bands): 62 s (4,978 irreducible k-points) and 12 min (14,582 irreducible k-points) on 32 vCPUs (AMD EPYC).", "Together these used 50 vCPU-hours."]}}